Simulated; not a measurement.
{"formula": "BaSnTe3", "space_group": "C2/m", "property": "Mössbauer parameters", "of": {"nucleus": "119Sn"}, "method": {"name": "r²SCAN+rVV10", "program": "dft", "known_error": "In our tests its isomer shifts missed 27 measured ones by 0.12 mm/s on average, and its splittings were typically a quarter off, and too large for tin(II)."}, "notes": ["The parameters are for atoms at rest. Velocities are for the γ ray of 23.87 keV. The splitting has the sign of eQVzz, for the excited level's tabulated quadrupole moment Q of −132 mb (Stone, IAEA, INDC(NDS)-0833, 2021).", "The isomer shift is against CaSnO₃ or SnO₂, from the density at the nucleus by a straight line that is fitted to the measured shifts of 27 sites. How well it ranks similar crystals hasn't been tested.", "Spin–orbit coupling is left out, which can move the gradients at and beside Sn and Te. In our tests it moved some heavy elements' by next to nothing, and Bi's in Bi₂Se₃ by over half.", "Where the asymmetry is near 1, the signs and Vzz's axis say little.", "The remaining notes are on the crystal's structure and ground state.", "Without spin–orbit coupling, a narrow gap in r²SCAN+rVV10 of a compound of Sb, Te, Hg or Tl can be too wide as well as too narrow."], "values": {"sites": {"Sn": {"isomer_shift_mm_per_s": 1.92, "quadrupole_splitting_mm_per_s": 0.75, "Vzz_1e21_V_per_m2": -7.94, "asymmetry": 0.96, "Vzz_axis": "at 26° to its shortest bond (to Te)"}}}, "structure": {"cell": {"a": 13.956, "b": 10.715, "c": 5.178, "beta": 90.73}, "sites": [["Ba", "4i", 0.2132, 0, 0.7853], ["Sn", "4g", 0, 0.3204, 0], ["Te", "4i", 0.3934, 0, 0.2721], ["Te", "8j", 0.1427, 0.2099, 0.2839]], "relaxed_in": "r²SCAN+rVV10", "starting_structure": "a calculated one from the Alexandria database"}, "ground_state": {"method": "r²SCAN+rVV10", "program": "dft", "energy_above_hull_meV_per_atom": 97, "magnetic_order": "none"}, "notes_on_the_results": {"notes": ["By Löwdin's projections, Sn's valence shell holds 1.39 s and 2.24 p electrons, of which the p orbital along the axis of Vzz holds 0.77 electrons, and the two across it 0.73 each on average. These counts move charge from anions to cations, so they compare only between sites with like neighbours, and to about 0.03 electron. In our tests an imbalance of under 0.2 electron followed the gradient poorly. In a few test crystals an s electron was worth about +3.6 mm/s of shift, and a p electron −0.4."]}, "run_times": {"this_property": ["r²SCAN+rVV10 single point with electric field gradients (10 atoms, 120 k-points): 10 s on 16 vCPUs (AMD EPYC).", "r²SCAN+rVV10 single point (10 atoms, 120 k-points): 13 s on 16 vCPUs (AMD EPYC).", "Together these used 6.1 vCPU-minutes."]}}